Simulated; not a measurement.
{"formula": "NiCo3O8", "space_group": "Cmc2_1", "property": "a calculation that gave no result", "of": {"calculation": "magnetocrystalline anisotropy", "settings": {"functional": "r2SCAN", "self-consistent": false}}, "method": {"name": "magnetocrystalline anisotropy, for the crystal as relaxed in r²SCAN+U (U = 2.4 eV on Ni and 2.3 eV on Co)", "program": "dft"}, "notes": ["The remaining notes are on the crystal's structure and ground state.", "In our tests on oxides, the gap in r²SCAN with a U missed measured ones by 0.5 eV on average, and was about as often too wide as too narrow.", "r²SCAN+U can choose the wrong magnetic order, or give one to a crystal that really has none.", "With a U, an order of the d orbitals can distort a crystal far more than it really does."], "caution": "The crystal's structure or ground state is in some doubt; see the notes after the results.", "structure": {"cell": {"a": 5.565, "b": 9.576, "c": 8.446}, "sites": [["Ni", "4a", 0, 0.1643, 0], ["Co", "4a", 0, 0.3298, 0.2723], ["Co", "8b", 0.2494, 0.0827, 0.2764], ["O", "4a", 0, 0.0192, 0.1452], ["O", "4a", 0, 0.1678, 0.387], ["O", "4a", 0, 0.3318, 0.8779], ["O", "4a", 0, 0.4975, 0.1635], ["O", "8b", 0.2211, 0.2386, 0.1416], ["O", "8b", 0.2475, 0.4195, 0.3826]], "relaxed_in": "r²SCAN+U (U = 2.4 eV on Ni and 2.3 eV on Co)", "starting_structure": "a calculated one from the Materials Project"}, "ground_state": {"method": "r²SCAN+U", "program": "dft", "energy_above_hull_meV_per_atom": 199, "magnetic_order": "antiferromagnetic"}, "notes_on_the_results": {"notes": ["The anisotropy is not settled, since the spins' response to spin–orbit coupling comes out unstable. An unstable response may be the method's fault, or the calculated collinear order may be no minimum.", "The remaining notes are on the crystal's structure and ground state.", "The crystal's structure is within 0.1 Å of space group P6_3mc.", "The crystal's relaxation began in space group P6_3mc with 24 atoms in the primitive cell, and didn't keep that symmetry.", "Another structure of this formula, one from the Materials Project in space group R-3m, lies 23 meV per atom below the crystal."]}, "run_times": {"this_calculation": ["r²SCAN single point with force-theorem magnetic anisotropy, stopped by an error, 3 runs (48 atoms, 54 k-points, spin-polarised): 3.6 to 7.5 min each on 16 vCPUs (AMD EPYC), summing to 15 min."]}}